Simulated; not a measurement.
{"formula": "CoF2", "space_group": "P4_2/mnm", "property": "relaxed structure and ground state", "method": {"name": "r²SCAN+rVV10", "program": "dft", "in_general": "The crystal is relaxed with density functional theory in a plane-wave PAW code, using r²SCAN+rVV10, with spin. That is r²SCAN, a meta-GGA functional, with the nonlocal rVV10 term for dispersion forces. DFT starts from a learned potential's guess (PET-MAD or PET-OMat) where that lies near the starting structure, and from the starting structure too where the guess goes far. A few collinear magnetic orders are tried wherever a moment survives, and the relaxation keeps the starting symmetry unless such an order lowers it. All this is at 0 K, for perfectly ordered crystals, without zero-point energy, spin–orbit coupling or a Hubbard U."}, "values": {"volume_Å3_per_atom": 11.41, "density_g_per_cm3": 4.7, "formation_energy_eV_per_atom": -2.26, "cohesive_energy_eV_per_atom": 4.51, "band_gap_eV": 1.72, "least_direct_gap_eV": 1.77, "magnetic_order": "antiferromagnetic", "net_spin_moment_μB_per_formula_unit": 0.0, "largest_atomic_spin_moment_μB": 2.58}, "structure": {"cell": {"a": 4.639, "c": 3.181}, "sites": [["Co", "2a", 0, 0, 0], ["F", "4f", 0.3038, 0.3038, 0]], "relaxed_in": "r²SCAN+rVV10", "starting_structure": "a measured one from the Crystallography Open Database", "before_relaxation": {"space_group": "P4_2/mnm", "cell": {"a": 4.696, "c": 3.179}, "sites": [["Co", "2a", 0, 0, 0], ["F", "4f", 0.3034, 0.3034, 0]]}}, "measured": ["Measured at 293 K: a = 4.696 Å and c = 3.179 Å (O'Toole and Streltsov, Acta Crystallographica B, 2001; COD 2103614). The relaxed volume is 2.4% smaller. In the measured cell, the relaxed fractional coordinates put every atom within 0.01 Å of its measured place."], "notes_on_the_results": {"notes": ["Relaxed CoF₂: space group P4_2/mnm, 6 atoms in the primitive cell, 11.41 Å³ per atom, 4.70 g/cm³", "Neighbours: Co has 6 F (2 at 1.99 and 4 at 2.05 Å) [CoF₆ octahedron, angles 78 to 102°]. F has 3 Co (1 at 1.99 and 2 at 2.05 Å). The shortest Co–Co distance is 3.18 Å.", "Formation energy: −2.260 eV per atom, from ferromagnetic fcc Co (space group Fm-3m, lower in r²SCAN+rVV10 than its usual form) and F₂ molecules.", "Cohesive energy: 4.51 eV per atom, from free atoms. The elements' own are Co 4.99, F 0.89. The calculated values leave out spin–orbit coupling, which lowers the cohesive energy of this crystal by 0.03 eV per atom, to 4.48. That estimate has only the changes in the elements' own cohesive energies.", "Magnetism: antiferromagnetic, with no net moment. Spins are parallel out to 3.18 Å, and opposed in all of the Co–Co pairs at 3.65 Å and in none at 4.64 Å. The spins form alternating (100) layers, 2.3 Å apart. The moments within atomic spheres, whose radii are about 0.4 of each atom's shortest bond and so grow with it, are Co ±2.58 μB.", "This is the lowest state found from ten collinear starts. On the structure relaxed from parallel spins, rougher runs with fewer k-points give the states these energies in meV per Co, by the share of Co–Co pairs that are opposed: this order (none at 3.20 Å, all at 3.64 Å and none at 4.63 Å), −16.0; half at 3.20 Å, 3/4 at 3.64 Å and 1/4 at 4.63 Å, −13.9; all at 3.20 Å, half at 3.64 Å and half at 4.63 Å, −11.2; all at 3.20 Å, half at 3.64 Å and none at 4.63 Å, −10.6; parallel, 0. With each relaxed and with the full k-points, this state lies 16.4 meV per Co below parallel spins. The list leaves out further states, from −10.2 up.", "Band gap (r²SCAN+rVV10): 1.72 eV, indirect, from M to A. The least direct gap is 1.77 eV, at R."]}, "run_times": {"this_calculation": ["r²SCAN+rVV10 single point, 16 runs: from 2 s (6 atoms, 90 k-points, light settings) to 19 s (24 atoms, 32 k-points, spin-polarised, light settings) on 4 vCPUs (AMD EPYC), summing to 2.4 min.", "r²SCAN+rVV10 single point (24 atoms, 32 k-points, spin-polarised, light settings): 8 s on 16 vCPUs (AMD EPYC).", "r²SCAN+rVV10 relaxation (6 atoms, 175 k-points, spin-polarised, 6 steps): 34 s on 4 vCPUs (AMD EPYC).", "r²SCAN+rVV10 relaxation (6 atoms, 512 k-points, spin-polarised, 5 steps): 28 s on 16 vCPUs (Intel Xeon).", "r²SCAN+rVV10 single point with band energies (6 atoms, 512 k-points, bands at 166 k-points, spin-polarised): 7 s on 16 vCPUs (AMD EPYC).", "r²SCAN+rVV10 single point with band energies (6 atoms, 512 k-points, bands at 48 k-points, spin-polarised): 18 s on 4 vCPUs (AMD EPYC).", "Together these used 24 vCPU-minutes."]}}